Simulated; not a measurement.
{"formula": "Tl5US5", "space_group": "C2/m", "property": "band gap", "method": {"name": "HSE06, without phonons or spin–orbit coupling", "program": "dft", "known_error": "We have no test on such magnets, and in our tests on four magnetic dioxides of actinides HSE06 missed the measured gap by 0.3 eV on average."}, "notes": ["Whether the gap is direct is judged in the zone of the magnetic cell, which is twice as large as the crystal's primitive cell and folds its bands.", "Spin–orbit coupling, which is left out, splits a partly filled f shell, and may change this gap markedly.", "The remaining notes are on the crystal's structure and ground state.", "A partly filled 5f shell has several states in r²SCAN, and a calculation can end in one that is up to 0.1 eV per atom above the lowest, with another gap and another ranking of the magnetic orders.", "The ground state's moments on uranium are the spins alone, without the orbital moments that spin–orbit coupling brings. The real moments on uranium, and their order, may be quite different, or they may vanish.", "r²SCAN puts the filled 5f levels of uranium too high and the empty ones too low, so the real gap may be much wider than r²SCAN's.", "r²SCAN+rVV10 can choose the wrong magnetic order, or give one to a crystal that really has none."], "values": {"band_gap_eV": 1.99, "gap_type": "indirect", "least_direct_gap_eV": 2.1, "band_gap_with_spin_orbit_eV": null}, "structure": {"cell": {"a": 13.649, "b": 5.704, "c": 8.885, "beta": 114.55}, "sites": [["Tl", "2a", 0, 0, 0], ["Tl", "4i", 0.2932, 0, 0.1955], ["Tl", "4i", 0.3581, 0, 0.7095], ["U", "2c", 0, 0, 0.5], ["S", "2d", 0, 0.5, 0.5], ["S", "4i", 0.1353, 0, 0.8013], ["S", "4i", 0.1579, 0, 0.4095]], "relaxed_in": "r²SCAN+rVV10", "starting_structure": "a calculated one from the Alexandria database"}, "ground_state": {"method": "r²SCAN+rVV10", "program": "dft", "energy_above_hull_meV_per_atom": 52, "band_gap_eV": 1.24, "band_gap_with_spin_orbit_eV": 1.01, "magnetic_order": "antiferromagnetic"}, "notes_on_the_results": {"notes": ["HSE06 with spin–orbit coupling isn't set up here for magnets. The change that the coupling makes in r²SCAN+rVV10 would leave a gap of 1.76 eV, but what it does to this partly filled shell there needn't hold in HSE06."]}, "run_times": {"this_property": ["HSE06 single point with band energies, 2 runs (22 atoms, 12 k-points, bands at 6 k-points, spin-polarised): 9.5 to 10 min each on 32 vCPUs (Intel Xeon).", "PBEsol+U single point, 2 runs (22 atoms, 8 k-points, spin-polarised): 31 to 67 s each on 4 vCPUs (Intel Xeon).", "PBEsol+U search for the lowest filling of the orbitals (22 atoms, 8 k-points, spin-polarised, light settings): 44 s on 4 vCPUs (Intel Xeon).", "Together these used 11 vCPU-hours."]}}